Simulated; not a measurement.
{"formula": "Na4UO5", "space_group": "I4/m", "property": "electric field gradients and quadrupole couplings", "method": {"name": "r²SCAN", "program": "dft", "known_error": "In our tests on 74 crystals, 83 quadrupole couplings of various elements lay typically 10% from the measured ones, and within 25% four times in five, though small ones can be far off."}, "notes": ["The gradients are for atoms at rest. Vzz is the tensor's principal value of largest size. A coupling is the size of eQVzz/h, for the isotope's tabulated quadrupole moment Q (Stone, IAEA, INDC(NDS)-0833, 2021). A site's number counts its element's sites in the structure's order. The gradients are calculated with harder PAW data than usual, which can change the gradients at elements other than U by about a tenth.", "Spin–orbit coupling is left out, which can move the gradients at and beside U. In our tests it moved some heavy elements' by next to nothing, and Bi's in Bi₂Se₃ by over half.", "The remaining notes are on the crystal's structure and ground state.", "Where empty 5f levels set the gap, that in r²SCAN can be far narrower than a hybrid functional's, and we haven't tested it against measurement.", "With spin–orbit coupling a gap in r²SCAN is usually too narrow, so it needn't be nearer the real one than the gap without."], "structure": {"cell": {"a": 7.487, "c": 4.633}, "sites": [["Na", "8h", 0.1953, 0.4045, 0], ["U", "2a", 0, 0, 0], ["O", "2b", 0, 0, 0.5], ["O", "8h", 0.0795, 0.7418, 0]], "relaxed_in": "r²SCAN", "starting_structure": "a calculated one from the Materials Project"}, "values": {"sites": {"Na": {"Vzz_1e21_V_per_m2": 1.31, "asymmetry": 0.13, "isotope": "23Na", "quadrupole_coupling_size_MHz": 3.3, "highest_NQR_line_MHz": 1.66}, "U": {"Vzz_1e21_V_per_m2": 4.79, "asymmetry": 0.0, "Vzz_axis": "along c"}, "O1": {"Vzz_1e21_V_per_m2": 2.34, "asymmetry": 0.0, "isotope": "17O", "quadrupole_coupling_size_MHz": 1.45, "highest_NQR_line_MHz": 0.434}, "O2": {"Vzz_1e21_V_per_m2": -2.01, "asymmetry": 0.6, "isotope": "17O", "quadrupole_coupling_size_MHz": 1.24, "highest_NQR_line_MHz": 0.351}}}, "ground_state": {"method": "r²SCAN", "program": "dft", "energy_above_hull_meV_per_atom": 0, "magnetic_order": "none"}, "notes_on_the_results": {"notes": ["The remaining notes are on the crystal's structure and ground state.", "An estimate puts this formula's other structure higher. It rests on a stored DFT result in the DFT code's r²SCAN."]}, "run_times": {"this_property": ["r²SCAN single point with electric field gradients (10 atoms, 320 k-points, 800 eV cutoff): 20 s on 4 vCPUs (AMD EPYC)."]}}